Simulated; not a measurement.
{"step": "MoF6* + Al* → MoF5* + AlF*", "face": "Mo(321)", "about": "Part of a network of reactions for the thermal atomic layer deposition of Mo on itself. The slab was cut from the crystal at rev-vdW-DF2's lattice (a = 3.149 Å), and is 8.2 Å thick, with its lowest 45% of atoms held. It has narrow (110) terraces, between close-packed steps. In rev-vdW-DF2's tests of this slab with Cl, CO and an adatom, a finer k-mesh than the energies' moved an energy of adsorption by up to 0.02 eV (0.9%), a wider cell (where the site was the same) by 0.010 eV (0.5%), and more held layers by 0.007 eV (0.4%), where the percentages are of those energies' mean size.", "method": "Plane-wave PAW DFT in our DFT code. rev-vdW-DF2 made the structures and vibrations, from starts that learned potentials proposed, and r²SCAN+rVV10, optB88-vdW and RPBE are single points on those structures. optB88-vdW is close kin to rev-vdW-DF2, so their agreement shows little, and RPBE has no dispersion, so it binds large fragments too weakly. A star marks what is adsorbed. Each fragment is alone in its cell on a clean face, where a film that grows is crowded and rough. Energies are electronic, with no zero-point energy unless they say so. The slab is Mo66, with its lowest 30 atoms held, in a cell of 1.11 nm² by 25 Å, with a dipole correction. Its k-mesh is 2×2 shifted for structures and 3×3 for energies, which are extrapolated from a Gaussian smearing of 0.2 eV. Each energy had a search for lower electronic states. rev-vdW-DF2's also tested for a magnet, and the other methods have spin only where it found one. Wavenumbers are with the slab held still, so by the reduced mass the stretch of a bond to one of its atoms is too low, by up to about half where that atom is much the lighter. Reactants and products are each at their lowest found, and apart, from runs that aren't among those timed here. For a metal complex that any cycle doses, a whole silane, H2, O2, O3 and N2O, that is only among the forms in which it lands from the gas. Atoms count as bonded within 1.22 times the sum of their covalent radii plus 0.1 Å, and hollows of different stacking aren't told apart.", "search": "The learned potential PET-MAD began 36 scans and 80 guesses with the bonds half made, and refined the lowest, which it also tried at 24 other places. Another learned potential climbed from 32 copies of the lowest tops. DFT tried 2 of the lowest paths, and a lower one may exist. Moves between sites and conformers are taken to be faster than the step. One calculator jumped between all these structures, which is the likely cause of any warning on its trajectory's energy.", "known_errors": ["Against 15 barriers of small molecules on Ru, Rh, Ir and NiAl, derived from measurements (three are those of functionals that match molecular beams, one of them RPBE), the mean absolute error was 0.41 eV (46% of the mean size) in rev-vdW-DF2, 0.50 (55%) in r²SCAN+rVV10, 0.35 (39%) in optB88-vdW and 0.16 (18%) in RPBE. On average rev-vdW-DF2 put the 7 from the gas 0.56 eV (77%) too low, the 5 splittings on the surface 0.29 eV (31%) too low and the 3 recombinations 0.28 eV (22%) too high. In rev-vdW-DF2, 29 differences between them of over 0.2 eV (0.87 on average) were 58% off, and 86% had the right sign. So rev-vdW-DF2 missed our pass mark (0.2 eV and 25%, with differences under 50% off and 85% right in sign). RPBE met it. Trends between faces are barely tested. No measured case had a halogen, a precursor or a large ligand, or was on Mo or a silicide.", "In all 26 whole reactions that were checked against tabulated enthalpies (of metal halides, carbonyls and RuO₄), all four methods put the way from the gaseous precursor to the film too far uphill, by a mean 1.6 to 1.9 eV a molecule (47% to 57% of the mean size). Their spread doesn't show this error, and how it's shared among the steps is unknown.", "A random 162 steps were searched again on PET-MAD alone, about three times as hard and from another seed. In rev-vdW-DF2 its top was over 0.1 eV lower (about 14% of a typical barrier) in 24, and that much higher in 11. Only 10 of the lower ones were converged saddles that lead to the products, and those were at most 0.5 eV lower.", "As a test of the program alone, VASP made r²SCAN+rVV10 single points on the same structures for 1099 steps of smaller fragments without spin. Its barriers differed from our DFT code's by a mean 0.004 eV (0.6% of their mean size), and by at most 0.03."], "outcome": "On the lowest proposed path DFT couldn't converge this step's saddle, so the barrier is only an estimate, which may be too high or too low. The top is no stationary point: DFT relaxed it with its reacting coordinates held where PET-MAD's path was highest, and with springs on any other bond within the adsorbate that was about to part. ", "in_rev-vdW-DF2": {"apart": {"Al*": "Al to 6 Mo", "AlF*": "Al to 6 Mo", "MoF5*": "Mo to 6 Mo; F to 1 Mo (×4)"}, "at_the_top": {"bonds_to_the_slab_Å": {"Mo1–Mo(s)": [2.59, 3.18, 3.46], "F5–Mo(s)": [2.0], "F6–Mo(s)": [2.07], "F7–Mo(s)": [2.12, 2.14], "Al8–Mo(s)": [2.63, 2.67, 2.77, 2.78]}, "own_bonds_Å": {"Mo1–F2": 1.86, "Mo1–F3": 1.86, "Mo1–F4": 1.88, "Mo1–F5": 2.26, "Mo1–F6": 2.17, "Mo1–F7": 2.43}, "bader_charge_e": -1.09, "bader_charges_e": {"Mo1": 2.07, "F2": -0.57, "F3": -0.55, "F4": -0.61, "F5": -0.69, "F6": -0.71, "F7": -0.7, "Al8": 0.67}, "work_function_eV": {"clean": 4.45, "with_it": 5.58}, "d_band_centre_of_the_bonded_atoms_when_clean_eV": -0.18, "largest_move_of_a_slab_atom_Å": 0.19, "wavenumbers_cm-1": "31 38 68 84 92 105 135 158 186 207 217 226 240 247 250 268 284 316 405 410 461 585 638 654", "structure_Å": "Mo1 0.00 0.00 2.31; F2 0.50 -1.68 2.93; F3 0.70 1.04 3.67; F4 -1.74 0.42 2.90; F5 2.24 -0.08 2.04; F6 -1.33 -1.37 1.27; F7 -0.36 2.32 1.70; Al8 -4.08 -0.39 0.87; Mo(s) -0.49 -1.17 -0.61; Mo(s) 0.49 1.21 0.08; Mo(s) 2.63 -0.64 0.16; Mo(s) -1.46 3.16 0.09; Mo(s) -5.44 0.17 -1.47; Mo(s) -3.42 -1.72 -1.48; Mo(s) -2.44 0.79 -0.81; Mo(s) -5.44 -2.53 0.03"}}, "notes": ["MoF6* has no energy, as it relaxed to MoF4* + 2 F*."], "run_times": ["a search for a fragment's poses with the learned potential PET-MAD (73 atoms): 2,243 s on 16 vCPUs (Intel Xeon).", "a search for a step's saddles with the learned potential PET-MAD (74 atoms): 2,991 s on 16 vCPUs (AMD EPYC).", "rev-vdW-DF2 search for a saddle and its ends in our DFT code, with the learned potential PET-MAD choosing the steps, 2 runs (74 atoms): 312 to 2,013 s each on 16 vCPUs (AMD EPYC).", "rev-vdW-DF2 relaxation of a slab in our DFT code (66 atoms): 29 s on 16 vCPUs (AMD EPYC).", "rev-vdW-DF2 single point on a slab in our DFT code, with a search for lower electronic states, 3 runs (66 to 74 atoms): 16 to 587 s each on 16 vCPUs (AMD EPYC).", "r²SCAN+rVV10 single point on a slab in our DFT code, with a search for lower electronic states, 2 runs (66 to 74 atoms): 117 to 200 s each on 16 vCPUs (AMD EPYC).", "optB88-vdW single point on a slab in our DFT code, with a search for lower electronic states, 2 runs (66 to 74 atoms): 36 to 183 s each on 16 vCPUs (AMD EPYC, Intel Xeon).", "RPBE single point on a slab in our DFT code, with a search for lower electronic states, 2 runs (66 to 74 atoms): 34 to 45 s each on 16 vCPUs (AMD EPYC).", "searches for saddles and their ends with a learned potential, and not DFT (74 atoms): 42 s on one shared H100.", "rev-vdW-DF2 force constants of an adsorbate by finite differences in our DFT code, 2 runs (74 atoms): 686 to 910 s each on 16 vCPUs (Intel Xeon)."]}